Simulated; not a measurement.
{"property": "adsorption energy", "adsorbate": "CF4", "adsorbate_name": "carbon tetrafluoride", "adsorbate_formula": "CF4", "surface": "bare amorphous InGaZnO₄", "series": ["Adsorption of the fluoromethanes on bare amorphous InGaZnO₄, changing the number of F", "Adsorption of the fluorocarbons on bare amorphous InGaZnO₄, changing the carbon frame", "Adsorption of compounds of C on bare amorphous InGaZnO₄, changing the ligands"], "definition": "The energy of the slab with one adsorbate, less those of the relaxed clean slab and the free adsorbate, so that a negative one means binding. It has no zero-point, thermal or spin–orbit term.", "method": "Plane-wave PAW DFT, with a dipole correction and Gaussian smearing of 0.01 eV, extrapolated to none. r²SCAN+rVV10 relaxed the slabs at a cutoff of 570 eV with the Γ point. rev-vdW-DF2, RPBE-D3, HSE06-D3 and ωB97M-V are self-consistent single points on those structures, at 510 eV (570 for ωB97M-V). D3 is the dftd3 library's, with zero damping for RPBE and Becke–Johnson damping for HSE06. The free adsorbate is in a box, at Γ. The DFT code's cutoffs are the middle of a smooth edge, and its single points have its search for lower electronic states. The slab's runs have no spin, and that with the adsorbate was tested for a magnetic state.", "slab": "The slab was cut from a glass that the learned potential PET-MAD-S 1.6 quenched from the melt, and that r²SCAN+rVV10 relaxed to zero stress. Its lower part is held, and carries three split water molecules. That potential placed the water, and annealed the slab, and r²SCAN+rVV10 then chose among several forms. Its cell has 51 O, 12 Zn, 12 In, 12 Ga and 6 H, and one adsorbate on one side, which is 0.86 per nm².", "search": "The learned potential PET-MAD with D3 and another learned potential proposed poses from 208 starts and 48 further moves. DFT took a few steps in 10 trials, and went on to relax 3. The search was for the whole molecule, and didn't look for its reactions, whose products may lie much lower. Starts were put in contact, so a barrier may lie between the gas and a structure here.", "known_errors": "Against 25 measured energies of small molecules on bare MgO, TiO₂ and ZnO, r²SCAN+rVV10 passed our check. It missed them by 0.12 eV on average (20% of their mean), always binding too strongly, and changes between like cases by 0.08 eV (23%). The other methods' errors in the energies were 9% in rev-vdW-DF2, 17% in RPBE-D3, 24% in HSE06-D3 and 19% in ωB97M-V. None of those adsorbates had F, so this case counts as unchecked. In 76 adsorptions of molecules on silicon and, less often, its oxide and nitride, mostly weak ones, the mean differences from our values corrected to CCSD(T) were 8% (0.05 eV) for r²SCAN+rVV10, 10% for rev-vdW-DF2, 12% for ωB97M-V, 15% for RPBE-D3 and 17% for HSE06-D3. In 70 random cases, two searches that were at least as thorough as this one differed by over 0.05 eV in five (by up to 1.2 eV, or about 50%), and in a sixth only one of them found a minimum with the molecule whole. So a lower structure is missed in a few per cent or more. In 25 cases, 1.3 to 2 times the area moved the energy by 0.02 eV on average (1%), and 0.19 at most. In 27 cases on nine crystalline faces, a slab half as thick again moved it by 0.01 eV on average (1%) and 0.08 at most, but on rutile TiO₂(110) the thickness moved it by up to 0.3 eV (12%). ", "notes": ["This is one patch of 1.2 nm² of one glass, whose sites differ from each other and from other patches'."], "adsorption_energy_eV": {"r²SCAN+rVV10": -0.48, "rev-vdW-DF2": -0.3, "RPBE-D3": -0.22, "HSE06-D3": -0.31, "ωB97M-V": -0.45}, "agreement": "The 5 functionals agree on the sign. They span 0.26 eV, or 54% of r²SCAN+rVV10's value.", "in_r²SCAN+rVV10": {"geometry": {"about": "A bond here is a distance within 0.4 Å of the sum of two covalent radii, or 0.3 Å with H.", "binding": "No atom of it is within bonding distance of the surface, and it has no ordinary hydrogen bond.", "pair_that_comes_nearest_to_a_bond_ang": {"adsorbate F to surface Zn": 2.78}, "height_of_its_lowest_F_over_the_outermost_O_ang": -1.24, "its_most_changed_bonds_free_and_adsorbed_ang": {"C–F": [[1.324, 1.34], [1.324, 1.31], [1.324, 1.332], [1.324, 1.32]]}, "largest_move_in_the_slab_but_for_H_ang": {"O": 0.06}, "shortest_distance_to_its_periodic_images_ang": 8.75}, "parts_of_the_energy_eV": {"straining_the_slab": 0.0, "straining_the_adsorbate": 0.01, "joining_the_two_in_those_shapes": -0.49}, "rVV10's_term_within_the_whole_eV": -0.26, "bader_charges_e": {"net_on_the_adsorbate's_atoms": -0.04}, "dipole_of_the_free_adsorbate_debye": 0.0, "shift_of_the_vacuum_level_on_adsorption_eV": -0.12, "vibrations": {"about": "Harmonic and unscaled. The slab is fixed. Modes against the surface are rough, and those under 100 cm⁻¹ aren't listed.", "free_per_cm": [1242, 1238, 1238, 901, 623, 623, 623, 429, 429], "adsorbed_per_cm": [1269, 1215, 1173, 895, 621, 619, 616, 431, 429], "change_of_zero_point_energy_on_adsorption_eV": 0.02}, "other_relaxed_structures": [{"binding": "No atom of it is within bonding distance of the surface, and it has no ordinary hydrogen bond.", "energy_from_the_same_zero_eV": -0.43}], "structure": {"about": "In Å, from the slab's nearest atom, with z along the outward normal.", "cell_ang": [[10.829, 0.0, 0.0], [0.318, 10.751, 0.0], [0.0, 0.0, 28.0]], "adsorbate": ["C 0.31 -1.96 3.05", "F 0.48 -0.71 3.44", "F 0.64 -2.06 1.76", "F 1.06 -2.76 3.76", "F -0.97 -2.29 3.18"], "nearest_atoms_of_the_slab": ["Zn 0.00 0.00 0.00", "O -1.39 0.27 1.30", "O 1.89 -0.05 -0.14", "O 0.00 -5.11 2.07", "O 3.47 -0.65 2.62", "O 0.36 -3.90 -0.77", "Zn -3.07 -0.43 1.47", "Ga 0.80 -5.17 0.49", "O -3.42 -4.62 2.99", "In -1.94 -5.38 1.87", "Ga -3.98 -3.42 1.81", "O -2.69 -3.75 0.45", "Ga 3.12 0.41 1.18", "O -4.29 -1.62 2.12", "O -0.66 -1.15 -1.44", "In -1.53 -3.07 -1.13"]}}, "orbital_levels_from_the_vacuum_eV": {"about": "A thin slab's edges differ from a thick crystal's, and may be those of either face. An empty level within 1.2 eV of the vacuum is left out.", "r²SCAN+rVV10": {"clean_slab_over_the_whole_zone": {"highest_filled": -7.22, "lowest_empty": -5.28}, "free_adsorbate": {"highest_filled": -10.92}, "with_the_adsorbate_on_the_mesh": {"highest_filled": -7.14, "lowest_empty": -5.16, "shares_of_those_on_the_adsorbate": [0.01, 0.01]}}, "HSE06": {"clean_slab_over_the_whole_zone": {"highest_filled": -8.01, "lowest_empty": -4.99}, "free_adsorbate": {"highest_filled": -12.25}, "with_the_adsorbate_on_the_mesh": {"highest_filled": -7.92, "lowest_empty": -4.86, "shares_of_those_on_the_adsorbate": [0.0, 0.01]}}}, "runs_below": "They are those on the slab with its adsorbate, and any that ran out of memory. The references' had like inputs, and are left out with their warnings. The first steps were stopped after six on purpose, which the DFT code can call a failure.", "run_times": ["relaxations with a learned potential, and not DFT (98 atoms): 17 s on one shared H100.", "search for poses with the learned potential PET-MAD-S 1.6.0 and D3 (98 atoms): 942 s on 16 vCPUs (AMD EPYC).", "r²SCAN+rVV10 first steps from several poses in the DFT code, 3 runs (98 atoms): 139 to 728 s each on 8 vCPUs (AMD EPYC, Intel Xeon).", "r²SCAN+rVV10 relaxation (98 atoms): 127 s on 8 vCPUs (AMD EPYC).", "r²SCAN+rVV10 forces at displaced structures, for vibrations, in the DFT code (98 atoms): 2,894 s on 8 vCPUs (Intel Xeon).", "r²SCAN+rVV10 single point, 2 runs (98 atoms): 140 to 156 s each on 8 vCPUs (AMD EPYC).", "rev-vdW-DF2 and RPBE single points (98 atoms): 64 s on 8 vCPUs (Intel Xeon).", "HSE06 single point (98 atoms): 519 s on 8 vCPUs (Intel Xeon).", "ωB97M-V single point (98 atoms): 723 s on 8 vCPUs (AMD EPYC)."]}